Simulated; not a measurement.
{"formula": "Sr2CuPuS5", "space_group": "Cmc2_1", "property": "electric field gradients and quadrupole couplings", "method": {"name": "r²SCAN", "program": "dft", "known_error": "In our tests on 74 crystals, none a known magnet or with a U, 83 quadrupole couplings lay typically 10% from the measured ones, but small ones can be far off, and in four salts with nearly degenerate d orbitals Fe's Mössbauer splittings were mostly 1.6 to 3 times too large."}, "notes": ["The gradients are for atoms at rest. Vzz is the tensor's principal value of largest size. A coupling is the size of eQVzz/h, for the isotope's tabulated quadrupole moment Q (Stone, IAEA, INDC(NDS)-0833, 2021). A site's number counts its element's sites in the structure's order.", "Spin–orbit coupling is left out, which can move the gradients at and beside Pu. In our tests it moved some heavy elements' by next to nothing, and Bi's in Bi₂Se₃ by over half.", "The gradients are those of the magnetic state, whose order, uneven filling of the orbitals or slight distortion can give a site a gradient or an asymmetry that the structure's symmetry forbids. Where it makes a site's atoms differ, the largest is given. An NQR line leaves out the hyperfine field of that order, which would split it.", "The remaining notes are on the crystal's structure and ground state.", "A partly filled 5f shell has several states in r²SCAN, and a calculation can end in one that is up to 0.1 eV per atom above the lowest, with another gap and another ranking of the magnetic orders.", "r²SCAN puts the filled 5f levels of plutonium too high and the empty ones too low, so the real gap may be much wider than r²SCAN's.", "The ground state's band edges weren't searched for again with spin–orbit coupling, so its gap with that may be too wide. The ground state's two gaps alone don't show whether spin–orbit coupling has inverted the bands.", "r²SCAN can choose the wrong magnetic order, or give one to a crystal that really has none."], "caution": "Some of these results are doubtful; see the notes after them.", "values": {"sites": {"Sr1": {"Vzz_1e21_V_per_m2": 4.31, "asymmetry": 0.36, "isotope": "87Sr", "quadrupole_coupling_size_MHz": 31.8, "highest_NQR_line_MHz": 5.24}, "Sr2": {"Vzz_1e21_V_per_m2": 3.97, "asymmetry": 0.39, "isotope": "87Sr", "quadrupole_coupling_size_MHz": 29.3, "highest_NQR_line_MHz": 4.82}, "Cu": {"Vzz_1e21_V_per_m2": -5.39, "asymmetry": 0.8, "Vzz_axis": "at 89° to its shortest bond (to S)", "isotope": "63Cu", "quadrupole_coupling_size_MHz": 28.7, "highest_NQR_line_MHz": 15.8}, "Pu": {"Vzz_1e21_V_per_m2": null}, "S1": {"Vzz_1e21_V_per_m2": -5.46, "asymmetry": 0.63, "isotope": "33S", "quadrupole_coupling_size_MHz": 9.16, "highest_NQR_line_MHz": 4.88}, "S2": {"Vzz_1e21_V_per_m2": -1.26, "asymmetry": 0.66, "isotope": "33S", "quadrupole_coupling_size_MHz": 2.11, "highest_NQR_line_MHz": 1.13}, "S3": {"Vzz_1e21_V_per_m2": 2.47, "asymmetry": 0.51, "isotope": "33S", "quadrupole_coupling_size_MHz": 4.15, "highest_NQR_line_MHz": 2.16}, "S4": {"Vzz_1e21_V_per_m2": 0.72, "asymmetry": 0.95, "isotope": "33S", "quadrupole_coupling_size_MHz": 1.21, "highest_NQR_line_MHz": 0.69}, "S5": {"Vzz_1e21_V_per_m2": 12.6, "asymmetry": 0.04, "isotope": "33S", "quadrupole_coupling_size_MHz": 21.1, "highest_NQR_line_MHz": 10.6}}}, "structure": {"cell": {"a": 4.029, "b": 17.196, "c": 12.215}, "sites": [["Sr", "4a", 0, 0.1143, 0], ["Sr", "4a", 0, 0.1194, 0.3553], ["Cu", "4a", 0, 0.4415, 0.2592], ["Pu", "4a", 0, 0.1969, 0.67], ["S", "4a", 0, 0.0397, 0.679], ["S", "4a", 0, 0.3002, 0.0221], ["S", "4a", 0, 0.307, 0.3195], ["S", "4a", 0, 0.3495, 0.676], ["S", "4a", 0, 0.4981, 0.9217]], "relaxed_in": "r²SCAN", "starting_structure": "a calculated one from the Alexandria database"}, "ground_state": {"method": "r²SCAN", "program": "dft", "energy_above_hull_meV_per_atom": 49, "magnetic_order": "antiferromagnetic"}, "notes_on_the_results": {"notes": ["In 10²¹ V/m², Vzz comes out as −20.3 (asymmetry 0.82) at Pu. That isn't given as a value, since the f shell may be partly filled, and this calculation can't be relied on for which of its orbitals are filled.", "By Löwdin's projections, Cu's d orbitals hold 9.58 electrons, and dxy + dx²−y² − (dxz + dyz)/2 − dz² is −0.19, with z along the axis of Vzz. These counts move charge from anions to cations, so they compare only between sites with like neighbours, and to about 0.03 electron. A positive imbalance makes Vzz more positive, but uneven p orbitals, which aren't counted, often outweigh it.", "Where the asymmetry is near 1, Vzz's sign and axis say little.", "The remaining notes are on the crystal's structure and ground state.", "The ground state's moments on plutonium are the spins alone, without the orbital moments that spin–orbit coupling brings. The real moments on plutonium, and their order, may be quite different, or they may vanish.", "In its magnetic order, a distortion shifts atoms by up to 0.05 Å, which is averaged out in the structure that is given."]}, "run_times": {"this_property": ["r²SCAN single point with electric field gradients (36 atoms, 96 k-points, spin-polarised): 22 min on 16 vCPUs (Intel Xeon).", "r²SCAN single point (36 atoms, 96 k-points, spin-polarised): 26 min on 16 vCPUs (Intel Xeon).", "Together these used 13 vCPU-hours."]}}